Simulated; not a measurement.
{"what": "Decomposition of PtF3 in the gas", "formula": "PtF3", "about": "The first step by which one uncharged molecule falls into two, in the gas, which competes with atomic layer deposition. Routes of several steps, chains of radicals, reactions between molecules and those on surfaces weren't searched, and any of them can be far faster. The molecule is a precursor, a co-reactant or a possible by-product of a cycle that deposits a conductor, and may never have been made. Formulas show which atoms are joined, and no multiple bonds.", "method": {"program": "The DFT code, in Gaussian basis sets, with all electrons and scalar relativity (X2C), but for the values that are marked as in plane waves.", "search": "The learned potential OrbMol-v2 searched each species' shapes, conformers and spins. It also ranked the breaking of every bond outside a ring, and the usual eliminations, in which an atom or group moves through a ring of up to six to another that then leaves. It sought the saddles of up to six with low products. DFT followed the loss of each ligand from a metal, and what the potential found likeliest of the rest. Retro-ene steps, those that break two bonds of a ring, and most within one alkyl group weren't searched.", "structures": "The lowest few forms of each low spin, and the saddles, were relaxed in PBE0-D3(BJ), which also gave the harmonic vibrations. That used x2c-TZVPPall on C and H, and the energies' basis on other atoms.", "energies": "Single points on those structures, each with a search for lower electronic states, in x2c-TZVPPall (quadruple zeta from K on) with added diffuse functions, and with no counterpoise correction. Open shells are unrestricted, and so is a singlet where that lowers it. Each species has the spin that is lowest in ωB97M-V, which is the main method, and a saddle has the molecule's. ωB97M(2) is a double hybrid, which can fail badly for a partly filled d shell.", "CCSD(T)": "On restricted Hartree–Fock orbitals, in x2c-TZVPPall, plus MP2's change on going to x2c-QZVPPall with added diffuse functions. Hf to Hg instead have cc-pwCVTZ-PP and cc-pwCVQZ-PP, with core potentials. The valence is correlated, with any shells just under it. It isn't extrapolated to a complete basis.", "plane_waves": "Four functionals that are used on metals' surfaces are shown for comparison, and enter no rate. They are PAW single points on the same structures and spins, with 10 Å or more between periodic images, and cutoffs centred on 510 or 570 eV. RPBE has no dispersion, and optB88-vdW is close kin to rev-vdW-DF2, so their agreement shows little.", "thermal_terms": "An ideal gas of rigid rotors with unscaled harmonic vibrations, in one conformer. The entropy of modes under about 100 cm⁻¹ is damped by Grimme's formula. All the methods share these terms, and the spin–orbit shift.", "charges_and_bond_orders": "Intrinsic charges come from the DFT code's own form of intrinsic atomic orbitals, and bond orders are Wiberg–Mayer indices in similar orbitals.", "rates": "A channel with a saddle has transition-state theory's rate, with no tunnelling. One without is a rough ceiling, as no path was calculated: the equilibrium constant, times the rate at which its products would rejoin at every collision of hard spheres 5 Å across. That ceiling and kT/h cap every channel. A barrier to rejoining, a change of spin or the need to line up can make the real rate lower by powers of ten. Each is then slowed to 100 Pa of N2 by Lindemann and Hinshelwood's formula, with strong collisions and harmonic states. They're forward rates alone, and an error of 10 kJ/mol changes one 8-fold at 300 °C. The shared entropies' error can be tenfold too, and isn't in the spread."}, "check_against_measurements": "On 30 measured transition metals' bond enthalpies (nearly all to F, Cl or methyl, and none of them to Zr or Hf), ωB97M-V is off by a mean of 18 kJ/mol (4.8%), and passes the marks that were set beforehand. Those had too few cases like this molecule's fastest channel to check it. Against 5 measured rates of silanes' and aluminium alkyls' eliminations at high pressure, the rates were off by a mean factor of 18.1 in ωB97M-V, 19.8 in PBE0-D3(BJ) and 86.0 in r²SCAN-D4. As free-energy barriers, in ωB97M-V, 8 differences between them of over 0.2 eV (0.68 on average) were 29% off, and 100% had the right sign. So ωB97M-V missed our pass mark (tenfold, with differences under 50% off and 85% right in sign). No transition metal's rate was checked, nor the slowing at low pressure.", "searched": {"starts_of_the_molecule": 42, "channels_ranked_by_the_learned_potential": 2, "saddles_sought": 0, "saddles_that_it_found": 0}, "doubts": ["Some of these results are doubtful; see the notes after them."], "channels": [{"reaction": "PtF3 → PtF2 + F", "how": "a ligand leaves the metal", "products_less_the_molecule": {"enthalpy_at_298_K_kJ_per_mol": {"ωB97M-V": 222.3, "PBE0-D3(BJ)": 218.7, "r²SCAN-D4": 235.5, "ωB97M(2)": 223.8, "CCSD(T)": 206.5}, "agreement": "They agree on its sign, and span 29 kJ/mol, or 13% of ωB97M-V's.", "the_same_in_plane_waves": {"rev-vdW-DF2": 262.1, "r²SCAN+rVV10": 237.6, "optB88-vdW": 256.1, "RPBE": 229.2}, "spin–orbit_shift_within_those_kJ_per_mol (self-consistent two-component PBE0's)": 4.4, "PBE0-D3(BJ)_entropy_at_298_K_and_1_bar_J_per_mol_K": 101}, "ceiling_on_the_forward_rate_at_300_°C": {"log10_per_s_in_100_Pa_of_N2": {"ωB97M-V": -7.9, "PBE0-D3(BJ)": -7.6, "r²SCAN-D4": -9.0, "ωB97M(2)": -8.0, "CCSD(T)": -6.6}, "in_ωB97M-V": {"at_high_pressure": {"log10_per_s": -4.9, "Arrhenius_energy_kJ_per_mol": 224, "log10_of_the_prefactor_per_s": 15.5}, "log10_of_the_share_of_10_Pa_of_this_reactant_that_this_step_alone_would_split_at_equilibrium": -5.4}}}], "these_channels_together": {"conditions": "10 Pa of the vapour in 100 Pa of N2. In ωB97M-V at 300 °C the fastest is PtF3 → PtF2 + F, which has only a ceiling. It's for single molecules, with no oligomer counted.", "fastest_of_them_at_300_°C": "the same in every method", "log10_of_the_ceiling_on_the_forward_rate_per_s": {"100 °C": {"ωB97M-V": -18.1, "PBE0-D3(BJ)": -17.7, "r²SCAN-D4": -19.9, "ωB97M(2)": -18.3, "CCSD(T)": -16.1}, "200 °C": {"ωB97M-V": -11.9, "PBE0-D3(BJ)": -11.6, "r²SCAN-D4": -13.3, "ωB97M(2)": -12.1, "CCSD(T)": -10.3}, "300 °C": {"ωB97M-V": -7.9, "PBE0-D3(BJ)": -7.6, "r²SCAN-D4": -9.0, "ωB97M(2)": -8.0, "CCSD(T)": -6.6}, "400 °C": {"ωB97M-V": -5.2, "PBE0-D3(BJ)": -4.9, "r²SCAN-D4": -6.1, "ωB97M(2)": -5.3, "CCSD(T)": -4.1}}, "spread_across_methods_in_powers_of_ten": {"100 °C": 3.8, "200 °C": 2.9, "300 °C": 2.4, "400 °C": 2.0}, "°C_at_which_the_ceiling_on_the_forward_rate_reaches_0.01_per_s": {"ωB97M-V": 575, "PBE0-D3(BJ)": 560, "r²SCAN-D4": 625, "ωB97M(2)": 580, "CCSD(T)": 515}, "°C_at_which_PtF3 → PtF2 + F_alone_would_split_1%_of_10_Pa_of_its_reactant_at_equilibrium": {"ωB97M-V": 580, "PBE0-D3(BJ)": 570, "r²SCAN-D4": 630, "ωB97M(2)": 590, "CCSD(T)": 525}}, "species": [{"species": "PtF3", "spin_in_ωB97M-V": "doublet", "spins_relaxed_in_DFT": ["doublet", "quartet"], "in_PBE0-D3(BJ)": {"ligands": [{"ligand": "F", "count": 2, "distances_Å": {"Pt–F": [1.85]}, "summed_bond_order": 0.67, "intrinsic_charge_e": -0.5}, {"ligand": "F", "count": 1, "distances_Å": {"Pt–F": [1.867]}, "summed_bond_order": 0.77, "intrinsic_charge_e": -0.45}], "centre's_charge_e": {"intrinsic": 1.45, "Bader": 1.52}, "dipole_moment_D": 2.73, "highest_filled_level_eV": -9.05, "orbital_gap_eV": 3.09, "zero_point_energy_kJ_per_mol": 15.2, "entropy_at_298_K_J_per_mol_K": 322, "atoms_Å": "Pt 0.000 0.000 0.000; F -0.187 -1.228 1.371; F -1.458 -0.710 -0.924; F 0.296 1.279 -1.303"}}, {"species": "PtF2", "spin_in_ωB97M-V": "triplet", "spins_relaxed_in_DFT": ["singlet", "triplet"], "other_low_spins'_electronic_energies_over_it_kJ_per_mol": {"broken-symmetry singlet": {"ωB97M-V": 35.6, "PBE0-D3(BJ)": 34.3, "r²SCAN-D4": 32.3, "ωB97M(2)": 34.9}}, "in_PBE0-D3(BJ)": {"ligands": [{"ligand": "F", "count": 2, "distances_Å": {"Pt–F": [1.821]}, "summed_bond_order": 0.79, "intrinsic_charge_e": -0.48}], "centre's_charge_e": {"intrinsic": 0.96, "Bader": 1.06}, "atoms_Å": "Pt 0.000 0.000 0.000; F -1.530 -0.571 0.804; F 1.531 0.571 -0.803"}}, {"species": "F", "spin_in_ωB97M-V": "doublet"}], "relaxed_again_in_plane_waves": {"method": "From the same search, relaxed in rev-vdW-DF2 with the spin held, and with vibrations by finite differences. Its entropy is harmonic, at 1 bar, with softer modes raised to 50 cm⁻¹.", "species": [{"species": "PtF3", "in_rev-vdW-DF2": {"spin": "doublet", "entropy_at_298_K_J_per_mol_K": 333, "wavenumbers_cm⁻¹_(imaginary_as_negative)": "73 106 151 623 639 641"}, "other_low_spins'_electronic_energies_over_it_kJ_per_mol": {"quartet": {"rev-vdW-DF2": 54.6, "r²SCAN+rVV10": 47.3, "optB88-vdW": 53.7, "RPBE": 50.9}}}]}, "notes_on_the_results": {"doubts": ["PtF2 has a degenerate ground state, whose spin–orbit lowering (about 9 kJ/mol to first order) is treated only roughly, and may be off by half or more. Every method shares that error."]}, "run_times": ["search over shapes, conformers and spins, with the learned potential OrbMol-v2, 2 runs (3 to 4 atoms): 16 to 42 s each on 4 vCPUs (AMD EPYC).", "rev-vdW-DF2 relaxations and vibrations in plane waves, in the DFT code (4 atoms): 2,176 s on 8 vCPUs (AMD EPYC).", "single points in four functionals in plane waves, in the DFT code, 5 runs (1 to 4 atoms): 52 to 168 s each on 8 vCPUs (AMD EPYC).", "PBE0-D3(BJ) relaxations and vibrations, in the DFT code, 3 runs (1 to 4 atoms): 5 to 1,234 s each on 4 vCPUs (AMD EPYC).", "single points in four functionals, with PBE0's charges and bond orders, in the DFT code, 4 runs (1 to 4 atoms): 7 to 218 s each on 4 vCPUs (AMD EPYC).", "survey of the ways to fall apart, with the learned potential OrbMol-v2 (4 atoms): 21 s on 4 vCPUs (AMD EPYC).", "PBE0 single points without and with spin–orbit coupling, in the DFT code, 3 runs (2 to 4 atoms): 4 to 52 s each on 4 vCPUs (AMD EPYC).", "CCSD(T) in a triple-zeta basis, and MP2 in a quadruple-zeta one, in the DFT code, 2 runs (3 to 4 atoms): 59 to 207 s each on 8 vCPUs (AMD EPYC).", "CCSD(T) in a triple-zeta basis, and MP2 in a quadruple-zeta one, in the DFT code (1 atoms): 4 s on 4 vCPUs (AMD EPYC)."]}